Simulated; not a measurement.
{"formula": "GeN2", "space_group": "Pa-3", "property": "doping limits", "method": {"name": "r²SCAN supercells of the charged native defects, at one k-point, corrected for their size, and set against HSE06's band edges", "program": "VASP 6.6.1, with our DFT code for the band edges and the permittivity, and pydefect 0.10.1 for the correction", "known_error": "Where two crystals' limits differed by 0.75 eV or more, the one with the lower value had reached the higher measured carrier density in 26 of 26 p-type pairs, mostly against three oxides, and 36 of 47 n-type ones, and in wide gaps the limits can be too hopeful by 0.7 eV or more."}, "notes": ["A limit is the Fermi level at which the first of these native defects costs nothing, and says nothing of whether a dopant dissolves or is shallow.", "The remaining notes are on the crystal's structure and ground state.", "The gap in r²SCAN is typically 20 to 30% too narrow, by our tests."], "caution": "Some of these results are doubtful; see the notes after them.", "values": {"host_band_gap_eV": 3.86, "p_type_limit_above_valence_band_eV": -0.66, "n_type_limit_below_conduction_band_eV": 1.06, "growth_for_these_limits": "the only one that competing phases leave"}, "structure": {"cell": {"a": 4.678}, "sites": [["Ge", "4a", 0, 0, 0], ["N", "8c", 0.4103, 0.4103, 0.4103]], "relaxed_in": "r²SCAN", "starting_structure": "a calculated one from the Open Quantum Materials Database"}, "ground_state": {"method": "r²SCAN", "program": "our DFT code", "energy_above_hull_meV_per_atom": 325, "magnetic_order": "none"}, "notes_on_the_results": {"notes": ["The limits are from vacancies of Ge and N; the vacancy of a whole N₂ group; interstitial Ge and N; the antisites Ge on N and N on Ge. Net charges are in brackets, with any spin. The elements' usual charges are no guide here, so each is taken with its electrons paired at growing charges of both signs, up to one that is too great for it, and beyond 4 only as far as its ions' full charges lead. Unpaired electrons are tried where one of those states has a level for them. A listed state needn't be the defect's stable one anywhere in the gap, and at a high charge may include carriers that the host traps beside it. A defect that rebuilds its bonds in a way that wasn't calculated may cost less, which would make a limit too hopeful. No group was calculated as an interstitial. The supercell has 108 atoms, and its images lie 10.5 Å apart. There, at one mean-value k-point, away from Γ, VASP relaxed 110 defect structures with PBEsol, and then, with r²SCAN, each defect's best at each charge that it held. A relaxation stops, often at its first step in the second functional, once it is predicted to gain under 4 meV more in the first or 8 meV in the second, and that gain is counted. One that runs out of steps may have up to 50 meV left. The size correction (after Kumagai and Oba) uses a static permittivity of 14.8.", "Aligned by the mean electrostatic potential, HSE06's valence-band top lies 0.52 eV below r²SCAN's, and its conduction-band bottom 0.35 eV above r²SCAN's, whose gap is 2.99 eV with the supercell's settings. The chemical potentials are bounded by the crystal's competing phases, calculated in our DFT code with r²SCAN at 0 K, and by N₂ at 1000 K and 1 bar, with free energies from CODATA and the NIST-JANAF tables. Any lower form of its own formula is ignored. These energies put the crystal 322 meV per atom above its competing phases of other formulas, so it is taken as level with them, which narrows the chemical potentials' range or fixes them. No growth is in equilibrium with so unstable a crystal. Its own atoms' chemical potentials are on average 0.32 eV higher than those that are used, and one element's may be many times that, which could shift a limit either way.", "p-type limit: −0.66 eV, counted from the valence-band top into the gap, and so inside the band. Only with the Fermi level there would the N₂ vacancy (4+) cost nothing. This is with chemical potentials, counted from the elements at 0 K, of −0.38 eV for Ge and 0.00 eV for N, in equilibrium with solid Ge₃N₄ from the Materials Project. By these energies the crystal can't form from N₂ at 1000 K and 1 bar (−1.03 eV for N).", "In that growth, with the Fermi level at the valence-band top, the formation energies, in the order in which the donors would pin it, are 2.64 eV for the N₂ vacancy (4+), 0.67 eV for the N vacancy (+), 2.24 eV for the N₂ vacancy (3+, spin 1/2), 2.16 eV for the N₂ vacancy (2+), 5.46 eV for Ge on N (3+), 7.07 eV for interstitial N (3+), 9.93 eV for interstitial Ge (4+), 2.66 eV for the N₂ vacancy (+, spin 1/2), 5.58 eV for Ge on N (2+, spin 1/2), 9.09 eV for N on Ge (3+), 9.60 eV for interstitial Ge (3+, spin 1/2), 6.55 eV for N on Ge (2+, spin 1/2), 7.10 eV for interstitial N (2+, spin 1/2), 9.62 eV for interstitial Ge (2+), 5.67 eV for interstitial N (+), 5.93 eV for Ge on N (+, spin 1), 6.58 eV for the Ge vacancy (+, spin 1/2) and 6.92 eV for N on Ge (+, spin 1). Where a defect costs more at a greater charge, by these energies it never takes that charge with the Fermi level in the gap. Around the N₂ vacancy (4+), its 6 nearest Ge (at first 2.34 Å away) move about 0.2 Å outwards, and its 6 nearest N (at first 2.75 Å away) move by under 0.05 Å on average, counted from where the group's middle was.", "n-type limit: 1.06 eV, counted from the conduction-band bottom into the gap. With the Fermi level there, the Ge vacancy (4−) costs nothing. This is in the same growth.", "In that growth, with the Fermi level at the conduction-band bottom, the formation energies, in the order in which the acceptors would pin it, are −4.24 eV for the Ge vacancy (4−), −2.21 eV for the Ge vacancy (3−, spin 1/2), −1.91 eV for the N vacancy (3−), −2.12 eV for the N vacancy (4−, spin 1/2), −1.01 eV for the N vacancy (2−, spin 1/2), −0.76 eV for the N₂ vacancy (4−), −0.87 eV for the N₂ vacancy (5−, spin 1/2), −0.08 eV for the N vacancy (−), 0.01 eV for the N₂ vacancy (3−, spin 1/2), 0.07 eV for N on Ge (4−, spin 1/2), 0.11 eV for the Ge vacancy (2−, spin 1), 0.37 eV for N on Ge (5−), 0.57 eV for N on Ge (3−), 0.89 eV for the N₂ vacancy (2−, spin 1), 2.95 eV for N on Ge (2−, spin 1/2), 2.01 eV for the N₂ vacancy (−, spin 1/2), 3.46 eV for the Ge vacancy (−, spin 3/2), 4.03 eV for Ge on N (−), 4.25 eV for interstitial N (−), 4.75 eV for N on Ge (−) and 11.24 eV for interstitial Ge (2−). Where a defect costs more at a greater charge, by these energies it never takes that charge with the Fermi level in the gap. Around the Ge vacancy (4−), its 6 nearest N (at first 2.01 Å away) move about 0.1 Å outwards.", "HSE06 often falls short in a gap this wide. DD-RSH-CAM, a hybrid whose exact exchange follows the crystal's screening in r²SCAN, puts the band edges 4.1 eV apart, by our DFT code and without spin–orbit coupling. With its edges in place of HSE06's, the same defects would give a p-type limit of −0.58 eV and an n-type limit of 1.22 eV. In our tests on four oxides and nitrides, published n-type limits lay within about 0.2 eV of DD-RSH-CAM's, and three p-type ones between the two hybrids'.", "The Ge vacancy (2+), the N vacancy (3+), the N vacancy (2+), the N₂ vacancy (6+), the N₂ vacancy (5+), Ge on N (5+), Ge on N (4+) and N on Ge (4+) are left out, since each doesn't hold that charge here, and takes electrons from the valence band or from distant atoms. Interstitial Ge (4−), interstitial Ge (−), interstitial Ge (3−), interstitial N (3−), interstitial N (2−), Ge on N (3−), Ge on N (2−), N on Ge (7−) and N on Ge (6−) are left out, since each doesn't hold that charge here, and gives electrons to the conduction band or to distant atoms. Whether a defect holds a charge was tested only in PBEsol or r²SCAN, so a state that is left out might be held with the Fermi level between r²SCAN's band edge and HSE06's. The p-type limit lies beyond r²SCAN's own band edge, so such a state could pin the Fermi level sooner. A hole or an electron in a wide orbital that is made of a band's own states is taken to move with that band's edge from r²SCAN to HSE06. The formation energies above include that change, which is 1.04 eV for the Ge vacancy (+, spin 1/2), 2.09 eV for N on Ge (3+) and 0.52 eV for the Ge vacancy (−, spin 3/2)."]}, "run_times": {"this_property": ["Our DFT code, r²SCAN single point (12 atoms, 5×5×5 k-mesh): 8 s on 4 vCPUs (Intel Xeon).", "Our DFT code, HSE06 single point with band energies, 2 runs (12 atoms, 5×5×5 k-mesh): 10 s (bands at 1 k-point) and 20 s (bands at 2 k-points) on 16 vCPUs (Intel Xeon).", "Our DFT code, r²SCAN single point with band energies (12 atoms, 250 k-points, bands at 4 k-points): 6 s on 4 vCPUs (Intel Xeon 6975P-C).", "Our DFT code, r²SCAN DFPT Γ-point phonons, permittivity and Born charges with their ground state (12 atoms, 5×5×5 k-mesh, further k-points of its own for the field's response): 16 s on 16 vCPUs (AMD EPYC).", "pydefect, finite-size charge corrections, 156 runs: 2 to 3 s each on 4 vCPUs (AMD EPYC), summing to 6.1 min.", "Our DFT code, r²SCAN DFPT permittivity and Born charges with their ground state (12 atoms, 5×5×5 k-mesh, further k-points of its own for the field's response): 14 s on 4 vCPUs (Intel Xeon Platinum 8259CL).", "Our DFT code, RPA@r²SCAN dielectric matrix at one q-point with its ground state (12 atoms, 4 k-points, 919 empty bands, 150 eV screening cutoff): 4 s on 16 vCPUs (AMD EPYC).", "Our DFT code, DD-RSH-CAM single point (12 atoms, 5×5×5 k-mesh): 13 s on 16 vCPUs (AMD EPYC).", "Our DFT code, DD-RSH-CAM's screened stand-in single point with band energies, 2 runs (12 atoms, 5×5×5 k-mesh): 30 s (bands at 2 k-points) and 33 s (bands at 1 k-point) on 16 vCPUs.", "Its runs, timed or not, include those on the perfect crystal, and any on an element, but not those behind its hull of competing phases."]}}